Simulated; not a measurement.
{"step": "TaI* → Ta* + I*", "face": "TaSi₂(10-12)", "about": "Part of a network of reactions for the thermal atomic layer deposition of TaSi2 on itself. The slab was cut from the crystal at rev-vdW-DF2's lattice (a = 4.800, c = 6.586 Å), and is 7.6 Å thick, with its lowest 52% of atoms held and Si outermost. In rev-vdW-DF2 it had the lowest surface energy of 24 endings of 6 low-index faces that aren't polar, each in its smallest cell, at chemical potentials midway between those of the film's equilibria with its two neighbouring solids. In rev-vdW-DF2's tests of this slab with Cl, CO and an adatom, a finer k-mesh than the energies' moved an energy of adsorption by up to 0.009 eV (0.6%), a wider cell (where the site was the same) by 0.01 eV (0.7%), and more held layers by 0.06 eV (3.8%), where the percentages are of those energies' mean size.", "method": "Plane-wave PAW DFT in our DFT code. rev-vdW-DF2 made the structures and vibrations, from starts that learned potentials proposed, and r²SCAN+rVV10, optB88-vdW and RPBE are single points on those structures. optB88-vdW is close kin to rev-vdW-DF2, so their agreement shows little, and RPBE has no dispersion, so it binds large fragments too weakly. A star marks what is adsorbed. Each fragment is alone in its cell on a clean face, where a film that grows is crowded and rough. Energies are electronic, with no zero-point energy unless they say so. The slab is Ta27Si60, with its lowest 45 atoms held, in a cell of 1.53 nm² by 25 Å, with a dipole correction. Its k-mesh is 2×2 shifted for structures and 3×3 shifted for energies, which are extrapolated from a Gaussian smearing of 0.2 eV. Each energy had a search for lower electronic states. rev-vdW-DF2's also tested for a magnet, and the other methods have spin only where it found one. Wavenumbers are with the slab held still, so by the reduced mass the stretch of a bond to one of its atoms is too low, by up to about half where that atom is much the lighter. Reactants and products are each at their lowest found, and apart, from runs that aren't among those timed here. Atoms count as bonded within 1.22 times the sum of their covalent radii plus 0.1 Å, and hollows of different stacking aren't told apart.", "search": "The learned potential PET-MAD began 18 scans and 40 guesses with the bonds half made, and refined the lowest, which it also tried at 24 other places. Another learned potential climbed from 32 copies of the lowest tops. DFT tried 4 of the lowest paths, and a lower one may exist. Moves between sites and conformers are taken to be faster than the step. One calculator jumped between all these structures, which is the likely cause of any warning on its trajectory's energy.", "known_errors": ["Against 15 barriers of small molecules on Ru, Rh, Ir and NiAl, derived from measurements (three are those of functionals that match molecular beams, one of them RPBE), the mean absolute error was 0.41 eV (46% of the mean size) in rev-vdW-DF2, 0.50 (55%) in r²SCAN+rVV10, 0.35 (39%) in optB88-vdW and 0.16 (18%) in RPBE. On average rev-vdW-DF2 put the 7 from the gas 0.56 eV (77%) too low, the 5 splittings on the surface 0.29 eV (31%) too low and the 3 recombinations 0.28 eV (22%) too high. In rev-vdW-DF2, 29 differences between them of over 0.2 eV (0.87 on average) were 58% off, and 86% had the right sign. So rev-vdW-DF2 missed our pass mark (0.2 eV and 25%, with differences under 50% off and 85% right in sign). RPBE met it. Trends between faces are barely tested. No measured case had a halogen, a precursor or a large ligand, or was on Mo or a silicide.", "In all 26 whole reactions that were checked against tabulated enthalpies (of metal halides, carbonyls and RuO₄), all four methods put the way from the gaseous precursor to the film too far uphill, by a mean 1.6 to 1.9 eV a molecule (47% to 57% of the mean size). Their spread doesn't show this error, and how it's shared among the steps is unknown.", "A random 162 steps were searched again on PET-MAD alone, about three times as hard and from another seed. In rev-vdW-DF2 its top was over 0.1 eV lower (about 14% of a typical barrier) in 24, and that much higher in 11. Only 10 of the lower ones were converged saddles that lead to the products, and those were at most 0.5 eV lower.", "As a test of the program alone, VASP made r²SCAN+rVV10 single points on the same structures for 1099 steps of smaller fragments without spin. Its barriers differed from our DFT code's by a mean 0.004 eV (0.6% of their mean size), and by at most 0.03."], "outcome": "The top is a saddle that was converged on DFT's forces, with a negative curvature along its mode. DFT relaxations from its two sides gave the structures before and after it. Those could stop at 0.05 eV/Å, so either may be a shelf and no true minimum.", "top_above_the_reactants_eV": {"rev-vdW-DF2": 1.49, "r²SCAN+rVV10": 1.58, "optB88-vdW": 1.46, "RPBE": 1.83, "range": "0.37 eV, 23% of their mean size (0.12 eV without RPBE)"}, "reaction_energy_eV": {"rev-vdW-DF2": 0.98, "r²SCAN+rVV10": 1.09, "optB88-vdW": 1.02, "RPBE": 1.36, "range": "0.38 eV, 34% of their mean size (0.11 eV without RPBE)", "signs": "agree"}, "rates": {"about": "By transition-state theory, at kT/h over the highest in free energy of the top and the two sides, with no tunnelling, diffusion or count of equivalent paths. Where two fragments meet, a constant is per site, and is to be multiplied by both coverages. The adsorbate's atoms vibrate harmonically on a rigid slab, with imaginary modes and those under 50 cm⁻¹ raised to that, which understates the entropy of what is loosely bound.", "°C": [200, 300, 400], "forward": {"rev-vdW-DF2_zero_point_change_to_the_top_eV": -0.01, "rev-vdW-DF2_prefactor_over_the_top_at_300_°C_per_s": "1.7e+12", "log10_rate_constant_per_s": {"rev-vdW-DF2": [-3.6, -0.8, 1.1], "r²SCAN+rVV10": [-4.5, -1.6, 0.5], "optB88-vdW": [-3.2, -0.5, 1.4], "RPBE": [-7.2, -3.8, -1.4], "range": [4.0, 3.3, 2.8], "range_without_RPBE": [1.3, 1.1, 0.9]}}, "backward": {"rev-vdW-DF2_zero_point_change_to_the_top_eV": -0.01, "rev-vdW-DF2_prefactor_over_the_top_at_300_°C_per_s": "3.0e+12", "log10_rate_constant_per_s": {"rev-vdW-DF2": [7.1, 8.1, 8.7], "r²SCAN+rVV10": [7.4, 8.3, 8.9], "optB88-vdW": [7.9, 8.7, 9.2], "RPBE": [7.6, 8.5, 9.1], "range": [0.8, 0.6, 0.5], "range_without_RPBE": [0.8, 0.6, 0.5]}}}, "in_rev-vdW-DF2": {"apart": {"TaI*": "Ta to 5 Si and 2 Ta", "Ta*": "Ta to 5 Si and 2 Ta", "I*": "I to 1 Si and 2 Ta"}, "along_the_path": {"before": {"eV_against_the_top_on_the_structures_mesh": -0.92, "parting_Ta1–I2_Å": 2.75, "bonded": "Ta to 3 Si and 3 Ta; I to 1 Ta"}, "top": {"eV_against_the_top_on_the_structures_mesh": 0.0, "parting_Ta1–I2_Å": 3.98, "bonded": "Ta to 3 Si and 3 Ta; I to 1 Si and 1 Ta"}, "after": {"eV_against_the_top_on_the_structures_mesh": -0.04, "parting_Ta1–I2_Å": 4.38, "bonded": "Ta to 3 Si and 3 Ta; I to 1 Si and 1 Ta"}}, "at_the_top": {"bonds_to_the_slab_Å": {"Ta1–Si(s)": [2.47, 2.52, 2.52], "Ta1–Ta(s)": [2.72, 2.85, 3.21], "I2–Ta(s)": [2.89], "I2–Si(s)": [3.09]}, "bader_charge_e": 0.05, "bader_charges_e": {"Ta1": 0.47, "I2": -0.42}, "work_function_eV": {"clean": 4.94, "with_it": 4.69}, "d_band_centre_of_the_bonded_atoms_when_clean_eV": 0.61, "largest_move_of_a_slab_atom_Å": 1.11, "wavenumbers_cm-1": "38i 31 108 113 135 142", "structure_Å": "Ta1 0.00 0.00 0.39; I2 3.34 -1.44 2.00; Si(s) 0.22 -0.60 -2.05; Ta(s) -2.14 -1.74 -1.25; Ta(s) 1.13 1.83 -1.28; Ta(s) 2.42 -1.04 -0.71; Si(s) -2.39 0.62 -0.14; Si(s) 0.03 -2.46 0.16; Si(s) 3.67 -3.46 -0.32"}}, "doubts": ["Some of these results are doubtful; see the notes after them."], "notes_on_the_results": {"doubts": ["I* moves an atom of the slab by 1.39 Å, so it doesn't simply lie on the face as that was cut.", "The top moves distant atoms of the slab by up to 0.74 Å, so its energy may include a change of the face itself."]}, "run_times": ["a search for a fragment's poses with the learned potential PET-MAD (89 atoms): 308 s on 16 vCPUs (AMD EPYC).", "a search for a step's saddles with the learned potential PET-MAD (89 atoms): 889 s on 16 vCPUs (AMD EPYC).", "rev-vdW-DF2 search for a saddle and its ends in our DFT code, with the learned potential PET-MAD choosing the steps, 2 runs (89 atoms): 632 to 1,444 s each on 16 vCPUs (AMD EPYC, Intel Xeon).", "rev-vdW-DF2 relaxation of a slab in our DFT code (87 atoms): 36 s on 16 vCPUs (AMD EPYC).", "rev-vdW-DF2 single point on a slab in our DFT code, with a search for lower electronic states, 3 runs (87 to 89 atoms): 24 to 401 s each on 16 vCPUs (AMD EPYC).", "r²SCAN+rVV10 single point on a slab in our DFT code, with a search for lower electronic states, 2 runs (87 to 89 atoms): 135 to 289 s each on 16 vCPUs (AMD EPYC).", "optB88-vdW single point on a slab in our DFT code, with a search for lower electronic states, 2 runs (87 to 89 atoms): 43 to 66 s each on 16 vCPUs (AMD EPYC).", "RPBE single point on a slab in our DFT code, with a search for lower electronic states, 2 runs (87 to 89 atoms): 48 to 94 s each on 16 vCPUs (AMD EPYC).", "searches for saddles and their ends with a learned potential, and not DFT (89 atoms): 29 s on one shared H100.", "rev-vdW-DF2 force constants of an adsorbate by finite differences in our DFT code (89 atoms): 315 s on 16 vCPUs (AMD EPYC)."]}